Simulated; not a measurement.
{"material": "amorphous SiO₂/largely crystalline HfO₂ with an oxide layer of 50% Ba and 50% Yb", "family": "dipole layers between amorphous silica and largely crystalline hafnia", "design": {"dopant": "Ba", "codopant": "Yb", "share": 50}, "added_cations_1e14_per_cm2": {"Ba": 3.63, "Yb": 3.63}, "method": "Learned potentials made this structure. NEP89 quenched the two films, and PET-MAD relaxed them, and then, with every mass set to 25 u, melted the middle of the stack at 5000 K, held it at 3200 K for 4.5 ps, cooled it to 1400 K in 9 ps and then to 100 K, and relaxed it. r²SCAN in VASP at 420 eV (PAW, Γ point, dipole correction) then relaxed it for up to 12 steps, towards 0.12 eV/Å. Atoms tagged 0 stayed where the potentials put them, and those tagged 2 moved as one body. A threshold shift is the vacuum step of a blank, which is the same stack with a layer of HfO₂, less this stack's. The learned potential is poor for open 4f shells, so it melted Lu in place of Yb, and only the DFT relaxation tells the two apart. There Yb is trivalent, with its 4f electrons held in the core, so their levels are left out of the gap. Our DFT code has no PAW file of Eu, Gd or Yb with 4f in the core, so VASP calculated these cells. The undoped ones are our DFT code's.", "check_against_measurements": "This method missed its check: for six elements, differences between mean shifts were 0.32 V off, where 0.25 was allowed and predicting no change gives 0.44. That supports a large change's direction, and not its size. The other quantities are unchecked. No measured shift was compared for Ba. No measured shift was compared for Yb.", "limits": "There is no silicon channel, gate metal or fixed charge, and the layer was put at the interface by hand. The potentials have no explicit long-range electrostatics. PET-MAD's energies favour large dipoles more than r²SCAN's do, so it probably exaggerates differences between layers. The slab's free faces can set its gap. The melt's height is fixed by an assumed volume for each oxide, which the added thickness mostly repeats.", "note": "This is one small glass. Its step scatters from glass to glass by 0.6 to 1.2 V, depending on the layer, so only the mean of many is a prediction. A state's shares are of its weight inside VASP's PAW spheres, and another division would give other shares.", "zero_of_the_shifts": "The blank only adds HfO₂ to HfO₂, which should shift nothing, yet its vacuum step lies 0.26 ± 0.05 V from that of the stack with no layer, for an unknown cause. So the zero of these shifts is unsure by about that much, and those from the blank were mostly more negative than the measured ones.", "threshold_shift_of_all_cells_V": {"mean": -0.922, "standard_error": 0.08, "cells": 127, "mean_from_the_stack_with_no_layer": -0.654}, "r2SCAN": {"vacuum_step_hafnia_less_silica_eV": -2.235, "slab_gap_eV": 2.853, "highest_filled_state_shares": {"O": 0.96, "Si": 0.01, "Hf": 0.0, "Ba": 0.01, "Yb": 0.02}, "lowest_empty_state_shares": {"O": 0.15, "Si": 0.0, "Hf": 0.85, "Ba": 0.0, "Yb": 0.0}, "threshold_shift_V": 0.94, "largest_force_left_eV_per_angstrom": 0.072, "dopants": {"Ba": {"effective_coordination_number": 4.91, "oxygen_bond_angstrom": 2.668, "share_of_its_oxygens_on_Si": 0.7, "share_of_its_oxygens_on_Hf": 0.25}, "Yb": {"effective_coordination_number": 4.47, "oxygen_bond_angstrom": 2.152, "share_of_its_oxygens_on_Si": 0.5, "share_of_its_oxygens_on_Hf": 0.36}}, "Si_O_Si_bridges": 42, "oxygens_on_one_Si": 12, "O_O_bonds": 0}, "structure_from_the_learned_potentials": {"cell_angstrom": [10.5, 10.5, 29.0], "elements": "O O Si O O O O Si O O O Si O O O Si O Si Si O O O O O O O Si O Si Si O O O Si O O Si O Si O Si O O O O Si O O Si O Si O O O O Si O O Si O O Si Si O O Si Si O Si Si O O O O Hf O O O O O O O O O Hf Hf O Hf Hf O O Hf O Hf O O O Hf O Hf Hf O O O O O O Hf Hf O O O Hf Hf O O Hf O Hf O O Hf O O O Hf O O O O Hf Hf O Hf O O O Hf O O O O Hf Hf Ba Yb Ba Yb O O Yb O O O Ba O Ba O O O O Yb", "tags": "100010011000011001001011001001101010111110011001111100111000010011110011221211122212221211122112112121212221221112121211222212211112221121112121111111111111111111", "positions_angstrom": [[6.342, 9.345, 9.66], [10.329, 9.98, 5.258], [3.38, 1.358, 5.961], [6.757, 5.049, 8.155], [0.57, 9.963, 9.945], [6.169, 8.656, 5.458], [4.841, 9.188, 7.64], [1.478, 2.826, 12.912], [5.448, 6.13, 12.766], [3.032, 5.545, 5.033], [8.821, 7.913, 5.334], [7.364, 7.682, 6.001], [7.902, 3.769, 6.186], [7.924, 7.287, 10.102], [5.405, 8.576, 13.779], [0.332, 0.782, 6.076], [10.494, 8.426, 7.366], [3.854, 2.187, 9.002], [10.331, 9.633, 8.456], [9.469, 2.91, 8.182], [7.413, 3.11, 9.782], [4.723, 3.605, 8.782], [5.719, 5.03, 10.545], [4.692, 0.895, 9.608], [10.488, 4.592, 6.478], [1.016, 7.548, 5.067], [9.003, 2.719, 9.719], [3.54, 8.05, 5.695], [9.413, 3.357, 6.622], [6.248, 4.892, 12.058], [10.199, 3.485, 10.5], [0.295, 0.471, 7.68], [2.409, 2.576, 9.692], [10.304, 8.426, 5.736], [0.388, 3.514, 13.958], [1.853, 0.997, 5.641], [10.431, 0.444, 11.174], [7.594, 7.842, 12.607], [6.318, 7.275, 13.53], [7.856, 5.367, 12.002], [1.313, 3.69, 10.231], [9.912, 2.078, 5.754], [6.963, 6.157, 5.698], [2.85, 2.451, 16.588], [1.211, 4.826, 9.059], [3.625, 4.202, 5.799], [1.872, 6.428, 7.198], [0.894, 1.543, 11.99], [7.587, 8.464, 9.072], [3.673, 8.965, 10.1], [6.174, 4.128, 9.329], [6.939, 6.517, 14.803], [3.558, 1.579, 7.568], [3.666, 2.724, 5.11], [1.111, 7.21, 18.145], [4.75, 9.7, 9.244], [1.836, 3.97, 11.76], [4.324, 0.111, 5.494], [2.386, 6.914, 5.715], [5.187, 4.408, 6.167], [7.48, 7.823, 7.601], [8.495, 6.844, 11.586], [4.714, 9.126, 6.039], [2.556, 3.998, 7.023], [9.152, 1.252, 10.449], [0.429, 4.348, 15.426], [2.778, 1.476, 15.24], [6.228, 3.442, 12.678], [6.7, 4.818, 6.544], [1.29, 4.928, 7.434], [10.19, 3.321, 16.491], [8.79, 9.548, 8.924], [6.433, 5.773, 23.903], [1.183, 8.527, 22.142], [3.08, 3.432, 18.267], [1.175, 5.8, 21.951], [4.731, 7.479, 18.407], [6.449, 8.731, 16.607], [6.428, 10.277, 20.152], [4.687, 8.529, 22.13], [4.685, 0.554, 21.945], [6.433, 0.523, 23.898], [9.832, 4.628, 20.255], [2.93, 5.775, 23.896], [9.936, 9.647, 22.44], [8.181, 1.81, 23.535], [3.007, 4.616, 20.28], [8.182, 7.059, 23.532], [1.214, 0.567, 19.864], [2.712, 1.855, 19.535], [1.808, 5.076, 15.722], [4.683, 1.812, 23.529], [4.682, 3.278, 22.14], [4.517, 0.716, 19.769], [4.599, 4.811, 18.171], [9.933, 8.212, 23.967], [1.184, 9.808, 18.333], [8.371, 0.756, 19.826], [6.431, 8.215, 23.954], [4.669, 6.038, 19.853], [4.683, 7.064, 23.524], [2.93, 8.186, 16.491], [6.431, 2.964, 23.964], [8.314, 10.042, 18.305], [1.179, 3.275, 22.139], [9.93, 5.77, 23.903], [8.189, 8.524, 22.142], [9.969, 8.586, 18.472], [9.928, 4.394, 22.432], [9.929, 2.962, 23.96], [6.449, 7.272, 20.175], [8.233, 4.988, 18.118], [8.153, 6.129, 19.884], [2.929, 4.395, 22.432], [9.936, 9.9, 20.313], [2.936, 8.214, 23.953], [2.89, 8.467, 18.466], [9.936, 0.522, 23.911], [9.752, 3.541, 18.426], [1.201, 4.316, 18.474], [2.93, 2.964, 23.959], [2.936, 9.647, 22.428], [8.188, 0.548, 21.954], [4.684, 5.799, 21.947], [6.451, 4.703, 20.213], [1.181, 1.811, 23.531], [2.937, 0.523, 23.896], [8.12, 7.522, 18.325], [7.893, 2.389, 18.755], [9.835, 8.384, 16.384], [6.411, 3.759, 18.174], [6.433, 4.396, 22.434], [8.179, 3.271, 22.14], [1.18, 7.061, 23.531], [5.073, 2.309, 18.735], [10.21, 1.842, 19.471], [8.18, 5.798, 21.95], [1.185, 5.903, 19.807], [1.136, 8.291, 14.066], [2.944, 9.869, 20.3], [1.178, 0.552, 21.95], [4.553, 9.969, 18.226], [6.439, 9.647, 22.429], [6.368, 8.683, 18.596], [7.122, 0.015, 12.255], [8.286, 6.843, 16.27], [6.988, 0.862, 16.282], [1.174, 7.156, 15.766], [9.878, 9.974, 12.297], [8.431, 0.612, 14.404], [4.571, 9.094, 15.617], [9.962, 7.166, 20.009], [2.847, 7.116, 20.014], [9.837, 5.611, 15.395], [8.139, 3.587, 14.211], [4.156, 0.59, 15.264], [1.834, 7.819, 11.632], [6.683, 3.398, 16.342], [2.728, 2.385, 13.827], [1.406, 0.629, 15.187], [10.049, 6.883, 11.647], [10.349, 9.975, 14.452]]}, "structure_after_r2SCAN": {"cell_angstrom": [10.5, 10.5, 29.0], "elements": "O O Si O O O O Si O O O Si O O O Si O Si Si O O O O O O O Si O Si Si O O O Si O O Si O Si O Si O O O O Si O O Si O Si O O O O Si O O Si O O Si Si O O Si Si O Si Si O O O O Hf O O O O O O O O O Hf Hf O Hf Hf O O Hf O Hf O O O Hf O Hf Hf O O O O O O Hf Hf O O O Hf Hf O O Hf O Hf O O Hf O O O Hf O O O O Hf Hf O Hf O O O Hf O O O O Hf Hf Ba Yb Ba Yb O O Yb O O O Ba O Ba O O O O Yb", "tags": "100010011000011001001011001001101010111110011001111100111000010011110011221211122212221211122112112121212221221112121211222212211112221121112121111111111111111111", "positions_angstrom": [[6.348, 9.347, 9.658], [10.329, 9.98, 5.258], [3.38, 1.358, 5.961], [6.757, 5.049, 8.155], [0.585, 9.959, 9.933], [6.169, 8.656, 5.458], [4.841, 9.188, 7.64], [1.541, 2.832, 12.866], [5.467, 6.306, 12.711], [3.032, 5.545, 5.033], [8.821, 7.913, 5.334], [7.364, 7.682, 6.001], [7.902, 3.769, 6.186], [7.969, 7.297, 10.072], [5.561, 8.747, 13.733], [0.332, 0.782, 6.076], [10.494, 8.426, 7.366], [3.858, 2.188, 8.998], [10.331, 9.633, 8.456], [9.469, 2.91, 8.182], [7.418, 3.141, 9.817], [4.723, 3.605, 8.782], [5.683, 5.068, 10.537], [4.703, 0.898, 9.603], [10.488, 4.592, 6.478], [1.016, 7.548, 5.067], [9.007, 2.74, 9.719], [3.54, 8.05, 5.695], [9.413, 3.357, 6.622], [6.212, 5.0, 12.056], [10.209, 3.497, 10.508], [0.295, 0.471, 7.68], [2.402, 2.568, 9.673], [10.304, 8.426, 5.736], [0.456, 3.526, 13.906], [1.853, 0.997, 5.641], [10.461, 0.449, 11.15], [7.694, 7.904, 12.563], [6.402, 7.394, 13.48], [7.838, 5.419, 11.973], [1.324, 3.695, 10.213], [9.912, 2.078, 5.754], [6.963, 6.157, 5.698], [2.951, 2.535, 16.519], [1.205, 4.83, 9.052], [3.625, 4.202, 5.799], [1.872, 6.428, 7.198], [0.928, 1.543, 11.976], [7.594, 8.475, 9.059], [3.68, 8.973, 10.09], [6.164, 4.148, 9.339], [6.988, 6.622, 14.76], [3.558, 1.579, 7.568], [3.666, 2.724, 5.11], [1.207, 7.274, 18.048], [4.76, 9.708, 9.232], [1.882, 3.981, 11.726], [4.324, 0.111, 5.494], [2.386, 6.914, 5.715], [5.187, 4.408, 6.167], [7.48, 7.823, 7.601], [8.545, 6.86, 11.546], [4.714, 9.126, 6.039], [2.556, 3.998, 7.023], [9.176, 1.269, 10.446], [0.501, 4.392, 15.345], [2.864, 1.533, 15.191], [6.154, 3.582, 12.741], [6.7, 4.818, 6.544], [1.29, 4.928, 7.434], [10.289, 3.374, 16.436], [8.787, 9.572, 8.92], [6.544, 5.877, 23.768], [1.294, 8.631, 22.008], [3.195, 3.511, 18.178], [1.286, 5.903, 21.816], [4.836, 7.57, 18.325], [6.556, 8.806, 16.541], [6.536, 10.357, 20.029], [4.798, 8.633, 21.996], [4.796, 0.658, 21.811], [6.544, 0.627, 23.764], [9.939, 4.712, 20.148], [3.041, 5.878, 23.762], [10.046, 9.751, 22.305], [8.292, 1.914, 23.401], [3.128, 4.696, 20.171], [8.293, 7.163, 23.398], [1.321, 0.641, 19.737], [2.819, 1.915, 19.407], [1.886, 5.127, 15.606], [4.794, 1.916, 23.394], [4.792, 3.382, 22.005], [4.615, 0.794, 19.638], [4.718, 4.889, 18.068], [10.044, 8.316, 23.833], [1.289, 9.863, 18.238], [8.492, 0.832, 19.7], [6.542, 8.318, 23.82], [4.778, 6.117, 19.73], [4.794, 7.168, 23.389], [3.03, 8.224, 16.427], [6.542, 3.068, 23.829], [8.437, 10.122, 18.195], [1.29, 3.379, 22.005], [10.041, 5.874, 23.768], [8.3, 8.628, 22.008], [10.073, 8.659, 18.362], [10.039, 4.498, 22.298], [10.04, 3.066, 23.826], [6.558, 7.348, 20.067], [8.343, 5.067, 18.019], [8.26, 6.21, 19.766], [3.04, 4.499, 22.298], [10.05, 9.98, 20.2], [3.047, 8.318, 23.819], [2.987, 8.537, 18.377], [10.047, 0.626, 23.777], [9.853, 3.608, 18.344], [1.31, 4.382, 18.399], [3.041, 3.067, 23.825], [3.047, 9.75, 22.294], [8.299, 0.652, 21.82], [4.795, 5.903, 21.812], [6.561, 4.789, 20.106], [1.292, 1.914, 23.397], [3.048, 0.626, 23.762], [8.224, 7.606, 18.238], [7.995, 2.483, 18.694], [9.937, 8.434, 16.297], [6.523, 3.833, 18.076], [6.544, 4.499, 22.299], [8.29, 3.375, 22.005], [1.291, 7.165, 23.397], [5.178, 2.389, 18.632], [10.318, 1.897, 19.337], [8.291, 5.902, 21.816], [1.285, 5.984, 19.684], [1.226, 8.371, 14.013], [3.047, 9.953, 20.189], [1.289, 0.656, 21.816], [4.641, 10.041, 18.118], [6.55, 9.751, 22.294], [6.479, 8.761, 18.505], [7.162, 0.042, 12.191], [8.378, 6.881, 16.196], [7.065, 0.934, 16.183], [1.287, 7.206, 15.684], [9.909, 9.977, 12.27], [8.525, 0.717, 14.335], [4.664, 9.16, 15.575], [10.064, 7.242, 19.897], [2.95, 7.18, 19.9], [9.905, 5.649, 15.315], [8.215, 3.619, 14.072], [4.244, 0.656, 15.22], [1.882, 7.831, 11.577], [6.82, 3.469, 16.265], [2.811, 2.4, 13.76], [1.488, 0.692, 15.179], [10.099, 6.84, 11.611], [10.429, 10.028, 14.399]]}, "run_times": ["melt and quench of 2 cells with the learned potential PET-MAD, 64 runs (162 atoms): 2,030 to 5,521 s each on 4 vCPUs (AMD EPYC, Intel Xeon).", "r²SCAN relaxation in VASP, 128 runs (162 atoms): 865 to 6,816 s each on 16 vCPUs (AMD EPYC, Intel Xeon).", "HSE06 single point in VASP, 4 runs (162 atoms): 1,138 to 2,024 s each on 16 vCPUs (AMD EPYC, Intel Xeon)."]}